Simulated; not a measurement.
{"formula": "Fe6GeSi", "space_group": "P4/mmm", "property": "relaxed structure and formation energy", "method": {"name": "r²SCAN", "program": "dft", "known_error": "On magnetic metals in our tests, it missed measured formation enthalpies by 0.08 eV per atom and volumes by 2% on average. Its competing phases and elements may have used one too. Put on one zero, their energies agreed within 0.13 meV per atom in nine of ten, but about one magnetic run in fifty ended in another state."}, "notes": ["A learned potential took the relaxation's first steps, and DFT finished it. No distortion of lower symmetry was looked for, except any that an order of spins or orbitals brings, so the crystal may be unstable against one.", "The hull is built from a list of measured and predicted phases of these elements, in the same method. Most of those were relaxed by a learned potential and then loosely by DFT, which in a few left the potential's cell as it was.", "In our tests the cohesive energies of 22 transition metals missed by 0.4 eV per atom on average, and a compound carries its elements' errors in proportion.", "The states at the Fermi level are averaged over about 0.1 eV.", "A label such as Fe1 counts that element's sites, in the structure's order.", "r²SCAN puts the magnetic metals Cr, Fe and Co too low in energy beside many of their compounds, so one that has been made can seem unstable, most of all where that element is among its competing phases. In our tests, the formation energies of CoSb, Co₂P, Zr₂Co, HfCo₂, FeGe, FeSi and Cr₃Si lay about 0.1 to 0.2 eV per atom above measured ones, but those of Pt's alloys with Cr or Fe (CrPt₃, FePt, FePt₃ and Fe₃Pt) lay about as far below.", "r²SCAN can give a metal moments that are too large, or that the real one lacks, and can choose the wrong order."], "values": {"formation_energy_eV_per_atom": -0.138, "energy_above_hull_meV_per_atom": 8, "cohesive_energy_eV_per_atom": 4.71, "band_gap_eV": 0.0, "states_at_fermi_level_per_eV_per_atom": 0.39, "unenhanced_sommerfeld_coefficient_mJ_per_K2_per_mol_of_atoms": 0.92, "density_g_per_cm3": 7.55, "volume_Å3_per_atom": 11.97, "magnetic_order": "ferromagnetic", "kind_of_order_is_decided_in_this_method": true, "net_moment_μB_per_formula_unit": 15.43, "dimensions_of_bonding": 3, "is_polar": false, "nearest_neighbours_Å": {"Fe–Fe": 2.54, "Fe–Si": 2.54, "Fe–Ge": 2.57}, "neighbours": {"Fe1": "4 Ge at 2.57 Å and 8 Fe at 2.59 Å [cuboctahedron]", "Fe2": "8 Fe at 2.54 Å and 4 Si at 2.57 Å [cuboctahedron]", "Fe3": "8 Fe (2 at 2.54, 4 at 2.57 and 2 at 2.59 Å), 2 Si at 2.54 Å and 2 Ge at 2.59 Å [cuboctahedron]", "Ge": "12 Fe (4 at 2.57 and 8 at 2.59 Å) [cuboctahedron]", "Si": "12 Fe (8 at 2.54 and 4 at 2.57 Å) [cuboctahedron]"}, "shortest_distances_of_other_pairs_Å": {"Ge–Si": 3.62, "Ge–Ge": 3.63, "Si–Si": 3.63}, "lowest_mixture_of_other_formulas": [{"formula": "Fe3Ge", "space_group": "Pm-3m", "share_of_atoms": 0.5, "formation_energy_eV_per_atom": -0.075, "structure_is_from": "the Materials Project"}, {"formula": "Fe3Si", "space_group": "Pm-3n", "share_of_atoms": 0.5, "formation_energy_eV_per_atom": -0.217, "structure_is_from": "our own calculations"}], "energy_above_that_mixture_meV_per_atom": 8}, "structure": {"cell": {"a": 3.635, "c": 7.249}, "sites": [["Fe", "1a", 0, 0, 0], ["Fe", "1b", 0, 0, 0.5], ["Fe", "4i", 0, 0.5, 0.255], ["Ge", "1c", 0.5, 0.5, 0], ["Si", "1d", 0.5, 0.5, 0.5]], "relaxed_in": "r²SCAN", "before_relaxation": {"source": "a guess, made by putting other elements into another crystal's structure, and relaxing or resizing it with learned potentials", "space_group": "P4/mmm", "cell": {"a": 3.628, "c": 7.246}, "sites": [["Fe", "1a", 0, 0, 0], ["Fe", "1b", 0, 0, 0.5], ["Fe", "4i", 0, 0.5, 0.256], ["Ge", "1c", 0.5, 0.5, 0], ["Si", "1d", 0.5, 0.5, 0.5]]}}, "notes_on_the_results": {"notes": ["The formation energy is relative to ferromagnetic bcc Fe, diamond Ge and diamond Si.", "The Fe₃Si in the mixture lies 15 meV per atom below a measured form, which is in space group Fm-3m (COD 9015475).", "Another structure of this formula, one from OQMD in space group P4/mmm too but with its atoms arranged differently, lies 34 meV per atom above the crystal.", "The relaxed crystal is itself among the listed phases, one built by analogy with a form of Ni₆GeSi."]}, "run_times": {"relaxation_and_ground_state": ["The learned potential PET-OMat, first guess at the structure, which DFT may not use (8 atoms): 8 s on 4 vCPUs (AMD EPYC).", "r²SCAN single point, 14 runs: from 9 s (8 atoms, 100 k-points, spin-polarised) to 30 s (8 atoms, 968 k-points, spin-polarised) on 4 vCPUs (AMD EPYC), summing to 3.4 min.", "r²SCAN single point, 8 runs (16 atoms, spin-polarised): from 10 s (256 k-points, light settings) to 19 s (484 k-points) on 16 vCPUs (AMD EPYC), summing to 1.8 min.", "r²SCAN relaxation, 4 runs (spin-polarised): from 11 s (8 atoms, 432 k-points, 6 steps) to 31 s (16 atoms, 192 k-points, 8 steps) on 16 vCPUs (AMD EPYC), summing to 79 s.", "r²SCAN single point with band energies (8 atoms, 968 k-points, bands at 214 k-points, spin-polarised): 10 s on 16 vCPUs (AMD EPYC).", "Together these used 66 vCPU-minutes."]}}